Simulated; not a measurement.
{"material": "amorphous SiO₂/largely crystalline HfO₂ with an oxide layer of 75% Sc and 25% Sm", "family": "dipole layers between amorphous silica and largely crystalline hafnia", "design": {"dopant": "Sm", "codopant": "Sc", "share": 75}, "added_cations_1e14_per_cm2": {"Sc": 5.44, "Sm": 1.81}, "method": "Learned potentials made this structure. NEP89 quenched the two films, and PET-MAD relaxed them, and then, with every mass set to 25 u, melted the middle of the stack at 5000 K, held it at 3200 K for 4.5 ps, cooled it to 1400 K in 9 ps and then to 100 K, and relaxed it. r²SCAN in our DFT code at 500 eV (PAW, Γ point, dipole correction) then relaxed it for up to 12 steps, towards 0.12 eV/Å. Atoms tagged 0 stayed where the potentials put them, and those tagged 2 moved as one body. The undoped stacks' and crystalline oxides' values were calculated beforehand in our DFT code, with the same PAW files. A threshold shift is the vacuum step of a blank, which is the same stack with a layer of HfO₂, less this stack's. The learned potential is poor for open 4f shells, so it melted Y in place of Sm, and only the DFT relaxation tells the two apart. There Sm is trivalent, with its 4f electrons held in the core, so their levels are left out of the gap.", "check_against_measurements": "This method missed its check: for six elements, differences between mean shifts were 0.32 V off, where 0.25 was allowed and predicting no change gives 0.44. That supports a large change's direction, and not its size. The other quantities are unchecked. Measured with Sc alone, in other stacks: −0.05 V for a whole film of its oxide, with fixed charge taken out (Adachi et al., ECS Transactions 11(4), 157, 2007). No measured shift was compared for Sm.", "limits": "There is no silicon channel, gate metal or fixed charge, and the layer was put at the interface by hand. The potentials have no explicit long-range electrostatics. PET-MAD's energies favour large dipoles more than r²SCAN's do, so it probably exaggerates differences between layers. The slab's free faces can set its gap. The melt's height is fixed by an assumed volume for each oxide, which the added thickness mostly repeats.", "note": "This is one small glass. Its step scatters from glass to glass by 0.6 to 1.2 V, depending on the layer, so only the mean of many is a prediction. A state's shares are as our DFT code divides it among the atoms, and another division would give other shares.", "caution": "Some of these results are doubtful; see the notes after them.", "zero_of_the_shifts": "The blank only adds HfO₂ to HfO₂, which should shift nothing, yet its vacuum step lies 0.26 ± 0.05 V from that of the stack with no layer, for an unknown cause. So the zero of these shifts is unsure by about that much, and those from the blank were mostly more negative than the measured ones. This layer's mean shift is negative from the blank and positive from the stack with no layer, so the calculation doesn't show which way it moves a threshold.", "threshold_shift_of_all_cells_V": {"mean": -0.193, "standard_error": 0.064, "cells": 128, "mean_from_the_stack_with_no_layer": 0.072}, "r2SCAN": {"vacuum_step_hafnia_less_silica_eV": -1.591, "slab_gap_eV": 4.22, "highest_filled_state_shares": {"O": 0.95, "Si": 0.01, "Hf": 0.01, "Sc": 0.02, "Sm": 0.0}, "lowest_empty_state_shares": {"O": 0.37, "Si": 0.0, "Hf": 0.44, "Sc": 0.18, "Sm": 0.01}, "threshold_shift_V": 0.574, "largest_force_left_eV_per_angstrom": 0.096, "dopants": {"Sc": {"effective_coordination_number": 4.65, "oxygen_bond_angstrom": 2.061, "share_of_its_oxygens_on_Si": 0.52, "share_of_its_oxygens_on_Hf": 0.43}, "Sm": {"effective_coordination_number": 5.76, "oxygen_bond_angstrom": 2.379, "share_of_its_oxygens_on_Si": 0.38, "share_of_its_oxygens_on_Hf": 0.54}}, "Si_O_Si_bridges": 42, "oxygens_on_one_Si": 12, "O_O_bonds": 0}, "structure_from_the_learned_potentials": {"cell_angstrom": [10.5, 10.5, 29.0], "elements": "O Si O O O Si Si Si Si O O Si O O O O Si O O O O O O Si O Si O O O O O Si O O O O Si O O Si O O Si O Si Si O O O Si Si Si Si O Si Si O Si O O O Si Si O O O O O O O O O O Hf O O O Hf Hf Hf O O O Hf O O O O Hf Hf Hf Hf O Hf Hf O O O O O Hf Hf O O O Hf Hf Hf O O O O O O O Hf O O O O O O O Hf O O Hf Hf Hf O O Hf O O O O Hf O O O O O O Hf O O Sc O O O O Sc O Sc Sc Sm O Sc O O Sm O Sc O", "tags": "10011101111111000001100011010111011110101011100001010001110100000111000122221112212121111111212211222121222122221112111221121212211122112211221211111111111111111111", "positions_angstrom": [[5.061, 0.437, 11.566], [4.524, 10.298, 5.92], [1.972, 4.996, 6.466], [3.082, 10.452, 9.765], [9.683, 6.962, 10.601], [4.601, 1.981, 11.929], [3.104, 3.962, 7.037], [9.842, 7.568, 12.1], [5.838, 9.497, 11.264], [1.206, 8.637, 10.062], [5.485, 7.904, 11.793], [1.832, 10.008, 10.673], [3.409, 1.712, 13.006], [7.375, 3.719, 10.775], [4.598, 0.019, 7.558], [3.506, 0.895, 5.257], [0.924, 6.164, 6.932], [7.426, 4.479, 6.314], [9.435, 8.549, 8.63], [8.635, 7.56, 13.192], [7.281, 9.708, 11.864], [1.912, 10.171, 6.862], [0.801, 6.593, 8.501], [9.848, 1.529, 6.265], [2.258, 4.988, 11.244], [5.836, 6.385, 11.268], [3.828, 8.836, 5.696], [9.212, 1.092, 12.461], [4.62, 3.964, 6.37], [1.077, 4.395, 13.545], [4.561, 5.671, 10.579], [0.051, 7.676, 9.425], [3.237, 8.404, 8.215], [5.838, 2.782, 12.633], [5.202, 7.311, 15.747], [5.048, 9.704, 16.916], [2.424, 0.474, 13.46], [7.57, 10.186, 7.514], [8.34, 3.753, 13.221], [2.565, 8.672, 6.741], [9.92, 9.229, 11.855], [9.697, 3.078, 6.671], [7.01, 3.899, 12.356], [3.111, 10.065, 14.677], [10.488, 7.903, 15.516], [2.15, 1.126, 6.14], [9.974, 0.565, 7.578], [9.91, 5.659, 6.548], [6.497, 2.114, 6.901], [3.501, 4.505, 10.213], [7.138, 0.727, 6.33], [9.702, 0.247, 11.179], [8.919, 4.444, 7.02], [8.658, 4.427, 8.638], [4.135, 9.626, 8.843], [7.301, 4.698, 9.502], [5.461, 9.261, 9.682], [1.799, 5.638, 12.73], [6.092, 4.233, 8.516], [2.304, 9.888, 12.224], [2.488, 2.455, 7.036], [8.942, 10.105, 8.396], [6.124, 3.7, 6.972], [1.508, 7.546, 6.258], [8.492, 1.073, 5.485], [6.36, 5.449, 12.541], [8.758, 0.256, 9.869], [6.988, 6.202, 10.093], [3.309, 4.565, 8.502], [6.03, 0.002, 5.384], [0.724, 1.404, 5.408], [4.012, 3.003, 10.731], [3.597, 2.655, 21.925], [5.347, 3.772, 22.206], [0.1, 5.182, 21.724], [5.34, 5.142, 23.675], [1.886, 6.563, 19.79], [7.146, 10.424, 19.697], [7.111, 5.368, 19.485], [7.1, 1.189, 23.316], [7.098, 10.432, 21.734], [8.943, 3.957, 19.89], [1.846, 10.392, 23.688], [5.312, 3.008, 17.976], [7.094, 7.906, 21.916], [5.259, 9.56, 19.973], [1.783, 9.232, 20.097], [10.489, 9.498, 18.049], [1.734, 8.085, 18.296], [3.398, 0.043, 19.635], [0.175, 5.381, 19.532], [1.946, 2.778, 18.405], [3.585, 5.182, 21.724], [8.573, 2.489, 18.35], [8.85, 3.77, 22.209], [8.844, 5.145, 23.676], [3.896, 1.676, 18.579], [5.387, 4.027, 19.982], [8.852, 10.393, 23.686], [5.347, 10.393, 23.689], [5.344, 9.023, 22.216], [3.652, 5.554, 19.557], [3.594, 10.431, 21.732], [5.452, 6.597, 19.542], [0.099, 2.655, 21.927], [3.59, 6.434, 23.31], [1.848, 3.773, 22.212], [0.083, 0.238, 19.641], [0.099, 10.433, 21.728], [0.093, 7.907, 21.92], [5.351, 2.335, 23.735], [1.84, 7.586, 23.739], [8.794, 6.475, 19.775], [7.242, 9.302, 18.03], [6.653, 1.554, 18.66], [3.598, 1.186, 23.316], [10.315, 6.321, 15.12], [0.646, 4.343, 17.76], [7.195, 9.434, 14.899], [1.85, 2.335, 23.743], [5.345, 7.583, 23.738], [7.197, 6.752, 17.672], [8.787, 1.206, 19.892], [7.092, 6.436, 23.305], [1.805, 1.319, 19.916], [7.09, 5.181, 21.72], [5.448, 7.892, 17.741], [8.845, 9.023, 22.212], [0.099, 1.184, 23.316], [2.101, 1.921, 16.551], [3.555, 7.184, 18.011], [8.872, 7.966, 18.362], [7.101, 2.656, 21.922], [8.84, 7.585, 23.736], [0.093, 6.891, 18.123], [1.855, 4.052, 20.075], [1.843, 9.023, 22.213], [3.593, 7.906, 21.925], [5.353, 1.838, 16.306], [3.624, 4.23, 17.99], [1.844, 5.143, 23.686], [8.848, 2.336, 23.742], [8.844, 9.208, 20.091], [0.093, 6.437, 23.309], [0.688, 0.674, 10.657], [2.916, 6.378, 13.694], [6.761, 0.224, 16.426], [2.702, 9.892, 17.862], [10.318, 9.314, 14.696], [1.57, 7.938, 16.105], [0.721, 6.876, 12.564], [0.588, 4.612, 15.668], [8.497, 1.212, 16.716], [3.672, 0.615, 16.451], [10.129, 2.829, 13.382], [0.164, 0.863, 16.044], [7.141, 4.005, 17.908], [3.358, 7.838, 14.951], [10.084, 2.982, 15.329], [0.055, 1.818, 18.219], [7.392, 7.232, 15.083], [1.046, 1.19, 13.913], [8.483, 9.738, 13.422], [9.046, 7.999, 16.331]]}, "structure_after_r2SCAN": {"cell_angstrom": [10.5, 10.5, 29.0], "elements": "O Si O O O Si Si Si Si O O Si O O O O Si O O O O O O Si O Si O O O O O Si O O O O Si O O Si O O Si O Si Si O O O Si Si Si Si O Si Si O Si O O O Si Si O O O O O O O O O O Hf O O O Hf Hf Hf O O O Hf O O O O Hf Hf Hf Hf O Hf Hf O O O O O Hf Hf O O O Hf Hf Hf O O O O O O O Hf O O O O O O O Hf O O Hf Hf Hf O O Hf O O O O Hf O O O O O O Hf O O Sc O O O O Sc O Sc Sc Sm O Sc O O Sm O Sc O", "tags": "10011101111111000001100011010111011110101011100001010001110100000111000122221112212121111111212211222121222122221112111221121212211122112211221211111111111111111111", "positions_angstrom": [[5.099, 0.372, 11.54], [4.524, 10.298, 5.92], [1.972, 4.996, 6.466], [3.064, 10.473, 9.724], [9.664, 6.854, 10.504], [4.567, 1.894, 11.886], [3.104, 3.962, 7.037], [9.817, 7.421, 12.007], [5.819, 9.407, 11.238], [1.205, 8.596, 10.005], [5.42, 7.83, 11.794], [1.819, 9.958, 10.608], [3.385, 1.559, 12.954], [7.33, 3.684, 10.766], [4.598, 0.019, 7.558], [3.506, 0.895, 5.257], [0.924, 6.164, 6.932], [7.426, 4.479, 6.314], [9.435, 8.549, 8.63], [8.576, 7.357, 13.035], [7.287, 9.549, 11.764], [1.912, 10.171, 6.862], [0.801, 6.593, 8.501], [9.848, 1.529, 6.265], [2.203, 4.871, 11.131], [5.807, 6.319, 11.282], [3.828, 8.836, 5.696], [9.127, 0.91, 12.472], [4.62, 3.964, 6.37], [1.031, 4.163, 13.387], [4.56, 5.542, 10.634], [0.034, 7.656, 9.398], [3.237, 8.404, 8.215], [5.754, 2.749, 12.614], [5.025, 7.064, 15.604], [4.918, 9.443, 16.802], [2.394, 0.309, 13.345], [7.57, 10.186, 7.514], [8.273, 3.64, 13.209], [2.565, 8.672, 6.741], [9.894, 9.084, 11.785], [9.697, 3.078, 6.671], [6.956, 3.824, 12.345], [3.008, 9.854, 14.558], [10.379, 7.555, 15.316], [2.15, 1.126, 6.14], [9.974, 0.565, 7.578], [9.91, 5.659, 6.548], [6.497, 2.114, 6.901], [3.489, 4.416, 10.184], [7.138, 0.727, 6.33], [9.666, 0.118, 11.177], [8.919, 4.444, 7.02], [8.658, 4.427, 8.638], [4.135, 9.626, 8.843], [7.298, 4.682, 9.504], [5.434, 9.182, 9.666], [1.73, 5.442, 12.621], [6.092, 4.233, 8.516], [2.342, 9.725, 12.118], [2.488, 2.455, 7.036], [8.942, 10.105, 8.396], [6.124, 3.7, 6.972], [1.508, 7.546, 6.258], [8.492, 1.073, 5.485], [6.351, 5.403, 12.582], [8.738, 0.241, 9.865], [6.968, 6.171, 10.122], [3.309, 4.565, 8.502], [6.03, 0.002, 5.384], [0.724, 1.404, 5.408], [3.979, 2.897, 10.682], [3.461, 2.298, 21.693], [5.211, 3.414, 21.974], [-0.036, 4.824, 21.493], [5.204, 4.785, 23.443], [1.744, 6.232, 19.584], [7.023, 10.096, 19.466], [6.983, 5.04, 19.268], [6.964, 0.831, 23.084], [6.962, 10.075, 21.502], [8.8, 3.619, 19.677], [1.71, 10.035, 23.456], [5.191, 2.706, 17.769], [6.959, 7.548, 21.685], [5.134, 9.187, 19.72], [1.654, 8.893, 19.874], [10.346, 9.175, 17.832], [1.595, 7.759, 18.093], [3.272, -0.301, 19.398], [0.039, 5.057, 19.323], [1.834, 2.457, 18.236], [3.45, 4.825, 21.493], [8.451, 2.167, 18.124], [8.715, 3.413, 21.977], [8.708, 4.788, 23.444], [3.797, 1.355, 18.398], [5.265, 3.683, 19.764], [8.717, 10.036, 23.454], [5.212, 10.036, 23.457], [5.209, 8.666, 21.984], [3.518, 5.241, 19.351], [3.458, 10.074, 21.5], [5.325, 6.26, 19.359], [-0.036, 2.298, 21.695], [3.455, 6.076, 23.078], [1.712, 3.416, 21.981], [-0.041, -0.089, 19.426], [-0.037, 10.076, 21.496], [-0.042, 7.55, 21.688], [5.215, 1.978, 23.504], [1.704, 7.228, 23.508], [8.658, 6.144, 19.556], [7.148, 9.002, 17.791], [6.529, 1.227, 18.426], [3.463, 0.829, 23.084], [10.241, 5.979, 14.933], [0.544, 4.031, 17.591], [7.05, 9.142, 14.741], [1.714, 1.978, 23.511], [5.209, 7.226, 23.506], [7.047, 6.443, 17.475], [8.655, 0.861, 19.653], [6.956, 6.079, 23.073], [1.694, 0.972, 19.715], [6.954, 4.824, 21.489], [5.323, 7.616, 17.588], [8.71, 8.666, 21.98], [-0.036, 0.827, 23.084], [2.034, 1.698, 16.363], [3.431, 6.9, 17.856], [8.738, 7.633, 18.128], [6.966, 2.299, 21.69], [8.705, 7.228, 23.505], [-0.038, 6.564, 17.915], [1.734, 3.726, 19.876], [1.707, 8.666, 21.981], [3.457, 7.549, 21.694], [5.235, 1.567, 16.095], [3.498, 3.927, 17.785], [1.708, 4.786, 23.455], [8.713, 1.979, 23.511], [8.707, 8.864, 19.867], [-0.043, 6.08, 23.078], [0.652, 0.595, 10.682], [2.86, 6.135, 13.588], [6.628, -0.054, 16.231], [2.515, 9.608, 17.63], [10.26, 8.981, 14.516], [1.456, 7.609, 15.92], [0.678, 6.706, 12.483], [0.577, 4.324, 15.527], [8.38, 0.927, 16.482], [3.575, 0.367, 16.296], [10.055, 2.64, 13.265], [0.099, 0.503, 15.87], [7.019, 3.689, 17.683], [3.242, 7.63, 14.801], [10.035, 2.737, 15.194], [-0.056, 1.512, 18.044], [7.206, 6.816, 14.84], [0.992, 0.982, 13.736], [8.416, 9.492, 13.368], [8.931, 7.65, 16.103]]}, "notes_on_the_results": {"known_limit": "Where our DFT code holds a lanthanide's 4f shell in the core, it uses pslibrary's PAW files with an added f projector. That projector was set by agreement with VASP, so a repeat in VASP isn't wholly independent. "}, "run_times": ["melt and quench of 2 cells with the learned potential PET-MAD, 64 runs (164 atoms): 2,531 to 5,647 s each on 4 vCPUs (AMD EPYC, Intel Xeon).", "r²SCAN relaxation in our DFT code, 128 runs (164 atoms): 131 to 772 s each on 16 vCPUs (AMD EPYC, Intel Xeon).", "HSE06 single point in our DFT code, 4 runs (164 atoms): 539 to 1,003 s each on 16 vCPUs (AMD EPYC, Intel Xeon)."]}